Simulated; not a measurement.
{"series": "Mo adatoms on Ru(0001), with a solute in a quarter of its top layer", "what_changes": "the solute", "about": "These values are gathered from the members' own records, and the series may have further members that aren't given here. A pair of members is compared in the methods that have both. The methods disagree on it if two put it in opposite orders, each by more than any stated margin, and it's otherwise too close to tell if one is within that margin. Signs are counted likewise. A percentage is null where the mean size is within the margin. Agreement between methods doesn't show that they're right.", "quantities": [{"quantity": "barrier for hopping, in the easiest direction, in eV", "methods_and_checks": [{"for": ["none"], "about": "Plane-wave PAW in the DFT code. Sites and paths were searched on a learned potential that was corrected to each member's first method, and were converged in every semilocal one, while any hybrid's values are single points. A barrier for hopping is the highest saddle on the lowest route that was found from the adatom's lowest site to a copy of it, less that site's energy. On flat faces, mostly of metals, r²SCAN+rVV10's barriers have a median error of 26% against 87 measurements, which misses our mark of 20%."}, {"for": ["Mg", "Al", "Si", "Ti", "Cr", "Mn", "Co", "Ni", "Cu", "Zn", "Ga", "Ge", "Zr", "Mo", "Pd", "Ag", "In", "Sn", "Sb", "Ta", "W", "Ir", "Pt", "Au", "Pb"], "about": "Plane-wave PAW in the DFT code. Sites and paths were searched on a learned potential that was corrected to each member's first method, and were converged in every semilocal one, while any hybrid's values are single points. A barrier for hopping is the highest saddle on the lowest route that was found from the adatom's lowest site to a copy of it, less that site's energy. On flat faces, mostly of metals, r²SCAN+rVV10's barriers have a median error of 26% against 87 measurements, which misses our mark of 20%. No strained, capped, alloyed or partly covered metal was among them."}], "members": [{"member": "none", "r²SCAN+rVV10": 0.6, "PBEsol": 0.594, "RPBE": 0.557}, {"member": "Mg", "note": "Its own record lists a doubt.", "PBEsol": 2.452, "r²SCAN+rVV10": 2.422, "RPBE": 2.28}, {"member": "Al", "note": "Its own record lists a doubt.", "PBEsol": 1.426, "r²SCAN+rVV10": 1.41, "RPBE": 1.27}, {"member": "Si", "note": "Its own record lists a doubt.", "PBEsol": 0.594, "r²SCAN+rVV10": 0.579, "RPBE": 0.573}, {"member": "Ti", "r²SCAN+rVV10": 1.605, "PBEsol": 1.575, "RPBE": 1.484}, {"member": "Cr", "PBEsol": 0.705, "r²SCAN+rVV10": 1.066, "RPBE": 0.795}, {"member": "Mn", "note": "Its own record lists a doubt.", "PBEsol": 0.802, "r²SCAN+rVV10": 1.257, "RPBE": 0.954}, {"member": "Co", "note": "Its own record lists a doubt.", "PBEsol": 0.621, "r²SCAN+rVV10": 0.689, "RPBE": 0.626}, {"member": "Ni", "r²SCAN+rVV10": 0.79, "PBEsol": 0.781, "RPBE": 0.826}, {"member": "Cu", "note": "Its own record lists a doubt.", "r²SCAN+rVV10": 1.331, "PBEsol": 1.302, "RPBE": 1.315}, {"member": "Zn", "note": "Its own record lists a doubt.", "PBEsol": 1.655, "r²SCAN+rVV10": 1.64, "RPBE": 1.61}, {"member": "Ga", "note": "Its own record lists a doubt.", "PBEsol": 1.246, "r²SCAN+rVV10": 1.175, "RPBE": 1.165}, {"member": "Ge", "note": "Its own record lists a doubt.", "PBEsol": 0.609, "r²SCAN+rVV10": 0.581, "RPBE": 0.567}, {"member": "Zr", "r²SCAN+rVV10": 2.128, "PBEsol": 2.109, "RPBE": 1.974}, {"member": "Mo", "r²SCAN+rVV10": 0.999, "PBEsol": 0.98, "RPBE": 0.894}, {"member": "Pd", "r²SCAN+rVV10": 1.589, "PBEsol": 1.517, "RPBE": 1.49}, {"member": "Ag", "note": "Its own record lists a doubt.", "PBEsol": 2.204, "r²SCAN+rVV10": 2.128, "RPBE": 2.108}, {"member": "In", "note": "Its own record lists a doubt.", "PBEsol": 2.124, "r²SCAN+rVV10": 1.944, "RPBE": 1.968}, {"member": "Sn", "note": "Its own record lists a doubt.", "PBEsol": 1.681, "r²SCAN+rVV10": 1.65, "RPBE": 1.562}, {"member": "Sb", "note": "Its own record lists a doubt.", "PBEsol": 1.238, "r²SCAN+rVV10": 1.109, "RPBE": 1.077}, {"member": "Ta", "r²SCAN+rVV10": 1.482, "PBEsol": 1.479, "RPBE": 1.356}, {"member": "W", "r²SCAN+rVV10": 0.922, "PBEsol": 0.931, "RPBE": 0.828}, {"member": "Ir", "note": "Its own record lists a doubt.", "r²SCAN+rVV10": 0.669, "PBEsol": 0.655, "RPBE": 0.614}, {"member": "Pt", "note": "Its own record lists a doubt.", "r²SCAN+rVV10": 1.183, "PBEsol": 1.147, "RPBE": 1.09}, {"member": "Au", "note": "Its own record lists a doubt.", "r²SCAN+rVV10": 1.796, "PBEsol": 1.829, "RPBE": 1.781}, {"member": "Pb", "note": "Its own record lists a doubt, and the adatom is only metastable on the surface. A rearranged structure has an adsorption energy of -7.86 eV in PBEsol.", "PBEsol": 1.796, "r²SCAN+rVV10": 1.606, "RPBE": 1.764}], "agreement": {"margin": 0.02, "all methods": {"on_each_member's_sign": {"agree": 26, "disagree": 0}, "on_each_pair's_order": {"agree": 298, "disagree": 13, "too_close_to_tell": 14}}, "PBEsol against r²SCAN+rVV10": {"on_each_member's_sign": {"agree": 26, "disagree": 0}, "on_each_pair's_order": {"agree": 301, "disagree": 11, "too_close_to_tell": 13}, "mean_difference": -0.0115, "mean_absolute_difference_as_percent_of_the_mean_size": 5.7, "mean_absolute_difference_in_changes_between_members_as_percent_of_their_mean_size": 20.6}, "RPBE against r²SCAN+rVV10": {"on_each_member's_sign": {"agree": 26, "disagree": 0}, "on_each_pair's_order": {"agree": 302, "disagree": 9, "too_close_to_tell": 14}, "mean_difference": -0.0701, "mean_absolute_difference_as_percent_of_the_mean_size": 6.6, "mean_absolute_difference_in_changes_between_members_as_percent_of_their_mean_size": 16.7}}}, {"quantity": "adsorption energy, in eV", "methods_and_checks": ["Plane-wave PAW in the DFT code. Sites and paths were searched on a learned potential that was corrected to each member's first method, and were converged in every semilocal one, while any hybrid's values are single points. An adsorption energy is from the clean slab and the free atom, and is negative where the atom binds. Against 26 measured adsorption energies of metal atoms, nearly all on metals, r²SCAN+rVV10's median error is 26% (0.53 eV; always guessing the measured median gives 15%), and it binds too strongly in 21. That misses our mark of 10%."], "members": [{"member": "none", "r²SCAN+rVV10": -5.057, "PBEsol": -6.111, "RPBE": -4.798}, {"member": "Mg", "note": "Its own record lists a doubt.", "PBEsol": -6.509, "r²SCAN+rVV10": -5.438, "RPBE": -5.197}, {"member": "Al", "note": "Its own record lists a doubt.", "PBEsol": -6.107, "r²SCAN+rVV10": -4.998, "RPBE": -4.806}, {"member": "Si", "note": "Its own record lists a doubt.", "PBEsol": -5.781, "r²SCAN+rVV10": -4.553, "RPBE": -4.547}, {"member": "Ti", "r²SCAN+rVV10": -5.548, "PBEsol": -6.577, "RPBE": -5.254}, {"member": "Cr", "PBEsol": -6.159, "r²SCAN+rVV10": -5.155, "RPBE": -4.93}, {"member": "Mn", "note": "Its own record lists a doubt.", "PBEsol": -6.21, "r²SCAN+rVV10": -5.172, "RPBE": -4.936}, {"member": "Co", "note": "Its own record lists a doubt.", "PBEsol": -6.102, "r²SCAN+rVV10": -5.08, "RPBE": -4.817}, {"member": "Ni", "r²SCAN+rVV10": -5.043, "PBEsol": -6.128, "RPBE": -4.817}, {"member": "Cu", "note": "Its own record lists a doubt.", "r²SCAN+rVV10": -5.186, "PBEsol": -6.262, "RPBE": -4.946}, {"member": "Zn", "note": "Its own record lists a doubt.", "PBEsol": -6.276, "r²SCAN+rVV10": -5.066, "RPBE": -4.972}, {"member": "Ga", "note": "Its own record lists a doubt.", "PBEsol": -5.932, "r²SCAN+rVV10": -4.653, "RPBE": -4.631}, {"member": "Ge", "note": "Its own record lists a doubt.", "PBEsol": -5.553, "r²SCAN+rVV10": -4.248, "RPBE": -4.263}, {"member": "Zr", "r²SCAN+rVV10": -5.571, "PBEsol": -6.611, "RPBE": -5.32}, {"member": "Mo", "r²SCAN+rVV10": -5.202, "PBEsol": -6.262, "RPBE": -4.928}, {"member": "Pd", "r²SCAN+rVV10": -5.138, "PBEsol": -6.206, "RPBE": -4.885}, {"member": "Ag", "note": "Its own record lists a doubt.", "PBEsol": -6.428, "r²SCAN+rVV10": -5.357, "RPBE": -5.127}, {"member": "In", "note": "Its own record lists a doubt.", "PBEsol": -6.024, "r²SCAN+rVV10": -4.801, "RPBE": -4.686}, {"member": "Sn", "note": "Its own record lists a doubt.", "PBEsol": -5.608, "r²SCAN+rVV10": -4.374, "RPBE": -4.322}, {"member": "Sb", "note": "Its own record lists a doubt.", "PBEsol": -5.287, "r²SCAN+rVV10": -4.075, "RPBE": -4.021}, {"member": "Ta", "r²SCAN+rVV10": -5.522, "PBEsol": -6.558, "RPBE": -5.223}, {"member": "W", "r²SCAN+rVV10": -5.209, "PBEsol": -6.264, "RPBE": -4.931}, {"member": "Ir", "note": "Its own record lists a doubt.", "r²SCAN+rVV10": -4.964, "PBEsol": -6.004, "RPBE": -4.717}, {"member": "Pt", "note": "Its own record lists a doubt.", "r²SCAN+rVV10": -4.927, "PBEsol": -6.006, "RPBE": -4.69}, {"member": "Au", "note": "Its own record lists a doubt.", "r²SCAN+rVV10": -5.14, "PBEsol": -6.2, "RPBE": -4.895}, {"member": "Pb", "note": "Its own record lists a doubt, and the adatom is only metastable on the surface. A rearranged structure has an adsorption energy of -7.86 eV in PBEsol.", "PBEsol": -5.681, "r²SCAN+rVV10": -4.411, "RPBE": -4.463}, {"member": "Bi", "note": "Its own record lists a doubt, and the adatom is only metastable on the surface. A rearranged structure has an adsorption energy of -8.12 eV in PBEsol.", "PBEsol": -5.559, "r²SCAN+rVV10": -4.363, "RPBE": -4.284}], "agreement": {"margin": 0.02, "all methods": {"on_each_member's_sign": {"agree": 27, "disagree": 0}, "on_each_pair's_order": {"agree": 315, "disagree": 10, "too_close_to_tell": 26}}, "PBEsol against r²SCAN+rVV10": {"on_each_member's_sign": {"agree": 27, "disagree": 0}, "on_each_pair's_order": {"agree": 321, "disagree": 5, "too_close_to_tell": 25}, "mean_difference": -1.12, "mean_absolute_difference_as_percent_of_the_mean_size": 22.5, "mean_absolute_difference_in_changes_between_members_as_percent_of_their_mean_size": 22.2}, "RPBE against r²SCAN+rVV10": {"on_each_member's_sign": {"agree": 27, "disagree": 0}, "on_each_pair's_order": {"agree": 321, "disagree": 7, "too_close_to_tell": 23}, "mean_difference": 0.179, "mean_absolute_difference_as_percent_of_the_mean_size": 3.7, "mean_absolute_difference_in_changes_between_members_as_percent_of_their_mean_size": 25.2}}}, {"quantity": "barrier for exchange with a surface atom, in eV", "methods_and_checks": ["Plane-wave PAW in the DFT code. Sites and paths were searched on a learned potential that was corrected to each member's first method, and were converged in every semilocal one, while any hybrid's values are single points. In an exchange the adatom takes a surface atom's place, and that atom becomes the adatom. On flat faces, mostly of metals, r²SCAN+rVV10's barriers have a median error of 26% against 87 measurements, which misses our mark of 20%. No strained, capped, alloyed or partly covered metal was among them."], "members": [{"member": "Mg", "note": "Its own record lists a doubt.", "PBEsol": 2.692, "r²SCAN+rVV10": 2.632, "RPBE": 2.558}, {"member": "Ge", "note": "Its own record lists a doubt.", "PBEsol": 1.047, "r²SCAN+rVV10": 1.039, "RPBE": 0.908}, {"member": "Ag", "note": "Its own record lists a doubt.", "PBEsol": 2.227, "r²SCAN+rVV10": 2.113, "RPBE": 1.74}, {"member": "In", "note": "Its own record lists a doubt.", "PBEsol": 2.352, "r²SCAN+rVV10": 2.276, "RPBE": 2.06}, {"member": "Sn", "note": "Its own record lists a doubt.", "PBEsol": 1.966, "r²SCAN+rVV10": 1.875, "RPBE": 1.717}, {"member": "Sb", "note": "Its own record lists a doubt.", "PBEsol": 1.177, "r²SCAN+rVV10": 0.924, "RPBE": 0.904}, {"member": "Au", "note": "Its own record lists a doubt.", "r²SCAN+rVV10": 2.154, "PBEsol": 2.287, "RPBE": 1.759}, {"member": "Pb", "note": "Its own record lists a doubt, and the adatom is only metastable on the surface. A rearranged structure has an adsorption energy of -7.86 eV in PBEsol.", "PBEsol": 1.662, "r²SCAN+rVV10": 1.535, "RPBE": 1.509}, {"member": "Bi", "note": "Its own record lists a doubt, and the adatom is only metastable on the surface. A rearranged structure has an adsorption energy of -8.12 eV in PBEsol.", "PBEsol": 1.073, "r²SCAN+rVV10": 0.853, "RPBE": 0.894}], "agreement": {"margin": 0.02, "all methods": {"on_each_member's_sign": {"agree": 9, "disagree": 0}, "on_each_pair's_order": {"agree": 32, "disagree": 2, "too_close_to_tell": 2}}, "r²SCAN+rVV10 against PBEsol": {"on_each_member's_sign": {"agree": 9, "disagree": 0}, "on_each_pair's_order": {"agree": 34, "disagree": 2}, "mean_difference": -0.12, "mean_absolute_difference_as_percent_of_the_mean_size": 6.6, "mean_absolute_difference_in_changes_between_members_as_percent_of_their_mean_size": 12.2}, "RPBE against PBEsol": {"on_each_member's_sign": {"agree": 9, "disagree": 0}, "on_each_pair's_order": {"agree": 32, "disagree": 0, "too_close_to_tell": 4}, "mean_difference": -0.27, "mean_absolute_difference_as_percent_of_the_mean_size": 14.8, "mean_absolute_difference_in_changes_between_members_as_percent_of_their_mean_size": 22.7}}}]}